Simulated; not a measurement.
{"formula": "BaAg2O3", "space_group": "Pmmn", "property": "relaxed structure and formation energy", "method": {"name": "r²SCAN", "program": "dft", "known_error": "On oxides and halides in our tests, it missed measured formation enthalpies by 0.07 eV per atom and volumes by 1% on average. Its competing phases and elements may have used one too. Put on one zero, their energies agreed within 0.13 meV per atom in nine of ten, but about one magnetic run in fifty ended in another state."}, "notes": ["The hull is built from a list of measured and predicted phases of these elements, in the same method. Most of those were relaxed by a learned potential and then loosely by DFT, which in a few left the potential's cell as it was.", "In our tests the cohesive energies of 22 transition metals missed by 0.4 eV per atom on average, and a compound carries its elements' errors in proportion.", "The states at the Fermi level are averaged over about 0.1 eV.", "A label such as O1 counts that element's sites, in the structure's order.", "The formation energy is relative to fcc Ag, bcc Ba and O₂ molecules.", "Our list of phases has no other structure of this formula, so none was compared."], "caution": "Some of these results are doubtful; see the notes after them.", "structure": {"origin_choice": 2, "cell": {"a": 4.383, "b": 12.164, "c": 3.841}, "sites": [["Ag", "4e", 0.25, 0.5846, 0.0676], ["Ba", "2a", 0.25, 0.25, 0.4161], ["O", "2b", 0.25, 0.75, 0.2016], ["O", "4e", 0.25, 0.0831, 0.9424]], "relaxed_in": "r²SCAN", "before_relaxation": {"source": "a calculated one from the Alexandria database", "space_group": "Pmmn", "origin_choice": 2, "cell": {"a": 4.566, "b": 11.412, "c": 4.262}, "sites": [["Ag", "4e", 0.25, 0.586, 0.0977], ["Ba", "2a", 0.25, 0.25, 0.3999], ["O", "2b", 0.25, 0.75, 0.3135], ["O", "4e", 0.25, 0.0859, 0.9189]]}}, "values": {"formation_energy_eV_per_atom": -1.093, "energy_above_hull_meV_per_atom": 74, "cohesive_energy_eV_per_atom": 3.81, "band_gap_eV": 0.0, "states_at_fermi_level_per_eV_per_atom": 0.25, "unenhanced_sommerfeld_coefficient_mJ_per_K2_per_mol_of_atoms": 0.59, "density_g_per_cm3": 6.5, "volume_Å3_per_atom": 17.06, "magnetic_order": "none", "list_of_orders": [{"order": "parallel spins", "energy_meV_per_magnetic_atom": -1.6}, {"order": "no moments", "energy_meV_per_magnetic_atom": 0}], "dimensions_of_bonding": 3, "is_polar": false, "nearest_neighbours_Å": {"Ag–O": 2.08, "Ba–O": 2.64}, "neighbours": {"Ag": "4 O (1 at 2.08, 1 at 2.10 and 2 at 2.19 Å) [AgO₄ square]", "Ba": "8 O (6 at 2.64 to 2.86 and 2 at 3.23 Å)", "O1": "2 Ag at 2.08 Å (151° apart) and 4 Ba (2 at 2.64 and 2 at 3.23 Å)", "O2": "3 Ag (1 at 2.10 and 2 at 2.19 Å) and 2 Ba at 2.73 and 2.86 Å"}, "shortest_distances_of_other_pairs_Å": {"Ag–Ag": 3.05, "Ag–Ba": 3.51, "Ba–Ba": 3.84}, "lowest_mixture_of_other_formulas": [{"formula": "BaAg2O4", "space_group": "I4_1/a", "share_of_atoms": 0.438, "formation_energy_eV_per_atom": -1.074, "structure_is_by_analogy": true}, {"formula": "BaAgO2", "space_group": "P4/mmm", "share_of_atoms": 0.333, "formation_energy_eV_per_atom": -1.62, "structure_is_from": "the Materials Project"}, {"formula": "BaAg6O4", "space_group": "Pnna", "share_of_atoms": 0.229, "formation_energy_eV_per_atom": -0.687, "structure_is_from": "the Materials Project"}], "energy_above_that_mixture_meV_per_atom": 74}, "notes_on_the_results": {"notes": ["DFT reaches this structure both by itself and after a learned potential has taken the relaxation's first steps. No distortion of lower symmetry was looked for, except any that an order of spins or orbitals brings, so the crystal may be unstable against one.", "The crystal's relaxation moved far from the starting structure.", "Through its 4 O, Ag shares edges with 2 Ag and 4 Ba, and corners with 3 Ag (Ag–O–Ag 151 to 178°) and 2 Ba. Through its 8 O, Ba shares faces with 2 Ba, edges with 8 Ag and 2 Ba, and corners with 4 Ag and 4 Ba.", "This is the lowest state found from eight collinear starts. The list's distances and energies, per Ag, are from rougher runs with fewer k-points, on the structure relaxed from parallel spins. The differences below zero are too small for those runs to tell, and the lowest had no final run.", "Its electrons could fill whole bands, but these overlap the next by at least 1.77 eV.", "By the formula's charges, there are holes on its Ag or its anions, which r²SCAN may spread too far. So the real crystal may have moments or a gap, as most other salts with such holes do in our calculations."]}, "run_times": {"relaxation_and_ground_state": ["The learned potential PET-MAD, first guess at the structure, which DFT may not use (12 atoms): 21 s on 4 vCPUs (AMD EPYC).", "r²SCAN single point, 14 runs (12 atoms): from 9 s (96 k-points, light settings) to 44 s (100 k-points, spin-polarised, light settings) on 4 vCPUs (AMD EPYC), summing to 5.6 min.", "r²SCAN single point, 10 runs (spin-polarised): from 9 s (24 atoms, 48 k-points, light settings) to 22 s (12 atoms, 432 k-points) on 16 vCPUs (AMD EPYC), summing to 2.5 min.", "r²SCAN relaxation, 3 runs (12 atoms): from 23 s (168 k-points, 10 steps) to 26 s (196 k-points, 12 steps) on 16 vCPUs (AMD EPYC), summing to 74 s.", "r²SCAN relaxation (12 atoms, 72 k-points, 6 steps): 25 s on 4 vCPUs (AMD EPYC).", "r²SCAN single point with band energies (12 atoms, 240 k-points, bands at 207 k-points): 14 s on 16 vCPUs (AMD EPYC).", "Together these used 90 vCPU-minutes."]}}